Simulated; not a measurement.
{"formula": "Si3N4", "space_group": "P6_3/m", "property": "a dopant's or impurity's charge states, levels and formation energy", "of": {"defect": "Se on N's site", "site": ["N", "2c", "1/3", "2/3", 0.25]}, "series": ["Guests on N's site in Si3N4 (P6_3/m)", "Se on N's site in different crystals"], "results": {"r²SCAN": {"method": {"name": "r²SCAN supercell at one k-point, searched from several starting structures in PBEsol, corrected for its size, and set against HSE06's band edges, with the energies of the states that are stable or nearly so from a larger supercell of 168 atoms", "program": "VASP 6.6.1 for the supercells and the alignment of the band edges, and our DFT code for the host's permittivities, gap in HSE06 and competing phases, with our own scripts for the search, the relaxations and the size correction", "known_error": "As it's run here, 16 levels of single donors were 0.12 eV from measured ones on average, or 39% of their mean depth. It gave no value for 4 more, which may be the harder ones. The tests of the method as it's run here weren't blind: the calculation, and our rules for which values count, were refined after results on those cases had been seen, though nothing was fitted to them. With earlier builds and no larger supercell, a blind test missed our pass mark on 20 donors, whose depths were 0.15 eV from measured ones on average (75% of the mean depth). Formation energies were checked only for 8 interstitial 3d metals in Si, and were 0.43 eV (16%) from measured ones on average, and mostly too low.", "formation_energies": "They are VASP's, all lowered by 0.14 eV, which is our DFT code's difference from it on single points at a charge of +1, each with its own elements. That is because VASP's PAW files here are lighter."}, "values": {"host_band_gap_in_HSE06_eV": 5.77, "stable_charges": [2, 1, -1], "further_charges_may_be_stable": true, "transition_levels": [{"charges": "+2/+1", "above_valence_band_eV": 0.53, "below_conduction_band_eV": 5.24}, {"charges": "+1/-1", "above_valence_band_eV": 3.79, "below_conduction_band_eV": 1.97}], "formation_energy_with_fermi_level_at_valence_band_top_eV": {"+3": 1.3, "+2": 1.12, "+1": 1.65, "0": 5.54, "-1": 9.24}, "formation_energy_with_fermi_level_in_mid_gap_eV": 4.53, "growth_for_these_energies": {"favours_the_defect": "most", "chemical_potentials_from_elements_at_0_K_eV": {"Se": -0.77, "N": -2.23}, "in_equilibrium_with": ["elemental Si", "solid SiSe₂ from the Materials Project"]}, "unpaired_electrons": {"+2": 1, "+1": 0, "-1": 0}, "capture_of_a_carrier": {"charge_before": -1, "captures": "hole", "zero_phonon_line_eV": 3.7, "relaxation_energy_eV": 1.12, "mean_phonon_energy_meV": 72, "huang_rhys_factor": 15.5, "classical_barrier_to_nonradiative_capture_eV": 1.48, "emission_peak_if_radiative_eV": 2.58, "emission_width_at_300_K_eV": 0.71}}, "bader_charges": {"method": "Bader's partition of r²SCAN's density in our DFT code, on VASP's structures and spins, in units of e. They are usually much smaller than formal charges.", "by_the_cell's_charge": {"+2": {"guest": -1.08, "atom_that_it_replaces": -2.41, "nearest_neighbours": [{"element": "Si", "count": 3, "mean_charge": 3.14, "in_the_perfect_crystal": 3.22}, {"element": "N", "count": 1, "mean_charge": -2.26, "in_the_perfect_crystal": -2.41}]}, "+1": {"guest": -1.52, "atom_that_it_replaces": -2.41, "nearest_neighbours": [{"element": "Si", "count": 3, "mean_charge": 3.15, "in_the_perfect_crystal": 3.22}]}, "−1": {"guest": -1.38, "atom_that_it_replaces": -2.41, "nearest_neighbours": [{"element": "Si", "count": 2, "mean_charge": 3.09, "in_the_perfect_crystal": 3.22}]}}}, "second_code": {"method": "Our DFT code repeated the stable states in r²SCAN as single points on VASP's structures and spins, with its own PAW files and its own energies of the elements. It then searched each for a lower electronic state, with the spin free and the atoms held. The structures, the band edges, any change in a larger supercell and any hydrogen-like estimate are taken from the first calculation, so those aren't checked.", "levels_above_valence_band": {"(+2/+1)": {"VASP_eV": 0.53, "dft_eV": 0.54, "difference_as_percent_of_the_gap": 0.1}, "(+1/−1)": {"VASP_eV": 3.79, "dft_eV": 3.8, "difference_as_percent_of_the_gap": 0.0}}, "formation_energy_from_the_elements_in_mid_gap": {"VASP_eV": 6.13, "dft_eV": 6.0, "difference_as_percent": -2.3}, "search_by_charge": {"+2": "It found no state more than 0.05 eV lower.", "+1": "It found no state more than 0.05 eV lower.", "−1": "It found no state more than 0.05 eV lower."}}, "g0w0": {"method": "Our DFT code ran G₀W₀ from r²SCAN, without spin–orbit coupling, on the host's own cell, with a k-mesh of 5×2×2, and on the defect's closed shells, with the supercell's 84 sites and one k-point. A closed shell's quasiparticle gives the level with the atoms held, and our own code corrects that for the cell's size, taking its charge as a point. VASP's energy of the relaxation that follows is added where an electron leaves, and subtracted where one arrives. A level that takes several electrons at once is the mean of its steps. These levels weren't converged in the cell's size or checked against measurements, and a d or f level can depend strongly on the functional from which G₀W₀ starts.", "host's_gap_eV": 6.63, "levels": {"(+2/+1)": {"r²SCAN's_level_as_percent_of_HSE06's_gap": 9, "G₀W₀'s_level_above_its_valence_band_eV": 0.46, "as_percent_of_its_gap": 7, "steps": [{"from_charge": 1, "to_charge": 2, "G₀W₀'s_level_with_the_atoms_held_eV": -0.06, "r²SCAN's_relaxation_energy_eV": 0.58, "change_in_a_larger_supercell_eV": -0.07}]}, "(+1/−1)": {"r²SCAN's_level_as_percent_of_HSE06's_gap": 66, "G₀W₀'s_level_above_its_valence_band_eV": 4.15, "as_percent_of_its_gap": 63, "steps": [{"from_charge": 1, "to_charge": 0, "G₀W₀'s_level_with_the_atoms_held_eV": 6.15, "r²SCAN's_relaxation_energy_eV": 1.74, "change_in_a_larger_supercell_eV": 0.01}, {"from_charge": -1, "to_charge": 0, "G₀W₀'s_level_with_the_atoms_held_eV": 2.74, "r²SCAN's_relaxation_energy_eV": 1.12, "change_in_a_larger_supercell_eV": 0.02}]}}}}, "HSE06": {"method": {"name": "HSE06 supercell at one k-point, with the atoms relaxed from where r²SCAN left them after a search in PBEsol, and corrected for its size, with r²SCAN's changes of energy in a larger supercell of 168 atoms", "program": "Our DFT code, after the semilocal runs in VASP 6.6.1, with our own scripts for the search, the relaxations and the size correction", "known_error": "As it's run here, 19 levels of single donors were 0.10 eV from measured ones on average, or 32% of their mean depth. It gave no value for 1 more, which may be the harder ones. The tests of the method as it's run here weren't blind: the calculation, and our rules for which values count, were refined after results on those cases had been seen, though nothing was fitted to them. With an earlier build of VASP, no larger supercell and the atoms held, a blind test missed our pass mark on 20 donors, whose depths were 0.13 eV from measured ones on average (59% of the mean depth)."}, "values": {"host_band_gap_eV": 5.77, "stable_charges": [2, 1, -1], "transition_levels": [{"charges": "+2/+1", "above_valence_band_eV": 0.34, "below_conduction_band_eV": 5.43}, {"charges": "+1/-1", "above_valence_band_eV": 3.73, "below_conduction_band_eV": 2.04}]}}, "DD-RSH-CAM": {"method": {"name": "DD-RSH-CAM supercell at one k-point, with the atoms relaxed from where r²SCAN left them after a search in PBEsol, and corrected for its size, with r²SCAN's changes of energy in a larger supercell of 168 atoms", "program": "Our DFT code, after the semilocal runs in VASP 6.6.1, with our own scripts for the search, the relaxations and the size correction", "known_error": "As it's run here, 20 levels of single donors were 0.15 eV from measured ones on average, or 50% of their mean depth, and mostly too deep. The tests of the method as it's run here weren't blind: the calculation, and our rules for which values count, were refined after results on those cases had been seen, though nothing was fitted to them. With an earlier build of VASP, no larger supercell and the atoms held, a blind test missed our pass mark on 17 donors, whose depths were 0.19 eV from measured ones on average (79% of the mean depth)."}, "values": {"host_band_gap_eV": 6.87, "stable_charges": [3, 2, 1, -1], "transition_levels": [{"charges": "+3/+2", "above_valence_band_eV": 0.57, "below_conduction_band_eV": 6.3}, {"charges": "+2/+1", "above_valence_band_eV": 0.94, "below_conduction_band_eV": 5.93}, {"charges": "+1/-1", "above_valence_band_eV": 4.49, "below_conduction_band_eV": 2.38}]}}}, "agreement": "The functionals r²SCAN, HSE06 and DD-RSH-CAM agree that this defect can turn positive (a donor level) or negative (an acceptor level), but not on its charges: in r²SCAN and HSE06 it is stable at a charge of +2, +1 and −1; in DD-RSH-CAM at +3, +2, +1 and −1. A level counts here however deep it is, and needn't dope the crystal. Further charges may be stable in r²SCAN. Of the levels that can be compared, (+2/+1) differs most: r²SCAN, HSE06 and DD-RSH-CAM put it 9%, 6% and 14% of the way up their gaps, and differ by 8% of the gap. These results aren't independent: the hybrids start from r²SCAN's structures and spins, or from each other's, and try no other charge, and r²SCAN takes HSE06's band edges.", "formation_energy_from_the_elements_in_mid_gap": {"about": "The guest comes from its element at 0 K, and any atom that it replaces returns to its own, so no compound limits their chemical potentials. The Fermi level is in the middle of HSE06's gap, and each method has its own lowest charge there. The elements have r²SCAN's structures and magnetic orders in each method, but for weak moments and moves worth under 0.05 eV, and any change that r²SCAN found in a larger supercell is added in each. Unless it's noted otherwise, the r²SCAN and rev-vdW-DF2 values are VASP's, shifted by our DFT code's difference from it on single points in r²SCAN. The HSE06 value comes from the same code and supercells as its levels, with no dispersion forces. The rev-vdW-DF2 value comes from single points in VASP on r²SCAN's structures and spins, at each charge within 0.5 eV of the lowest in r²SCAN. HSE06's and rev-vdW-DF2's formation energies haven't been checked against measurements.", "r²SCAN": {"program": "VASP, shifted towards our DFT code", "charge": 1, "energy_eV": 6.0}, "HSE06": {"program": "our DFT code", "charge": 1, "energy_eV": 5.8, "by_charge_with_fermi_level_at_valence_band_top_eV": {"+2": 2.58, "+1": 2.91, "−1": 10.38}}, "rev-vdW-DF2": {"program": "VASP, shifted towards our DFT code", "charge": 1, "energy_eV": 6.15}, "agreement": {"on_the_sign": "they agree", "spread_eV": 0.35, "spread_as_percent_of_the_mean_size": 6}}, "explaining_quantities": {"about": "These are for the first supercell, and the charges that came out stable, except those whose energy is only an estimate. Each functional relaxes from the last one's structure, and stops once it's predicted to gain under 8 meV more (16 in r²SCAN, after its first step), so distances may be a few hundredths of an Å off its own minimum, or still the last one's. One k-point can split bonds that should be equal, by as much as 6% for a soft centre in a narrow gap, and so a splitting of that size doesn't show a real distortion. A guest's move off its site may be false too. Orbitals are Kohn–Sham ones at the supercell's one k-point, which misses the band edges, and count from that functional's own valence-band top with no correction for the cell's charge, so they aren't transition levels. The nearest atoms needn't all be bonded.", "host_band_edges_on_r²SCAN's_structure_with_the_mean_potentials_aligned": {"r²SCAN": {"valence_band_top_eV": 0.0, "conduction_band_bottom_eV": 4.98}, "HSE06": {"valence_band_top_eV": -0.69, "conduction_band_bottom_eV": 5.08}}, "host_static_permittivity_in_r²SCAN_principal_values": [7.8, 7.8, 7.8], "r²SCAN": {"moments_and_shares": "within VASP's atomic spheres", "nearest_atoms_of_the_replaced_atom_Å": {"Si": [1.73, 1.73, 1.73]}, "by_charge": {"+2": {"nearest_atoms_Å": {"Si": [2.24, 2.24, 2.25], "N": [2.73, 2.76]}, "guest_off_its_site_Å": 0.01, "largest_move_of_a_host_atom_Å": 0.52, "the_cell's_moment_μB": 1, "moment_on_the_guest_μB": 0.37, "highest_filled_orbital": {"eV": -0.19, "percent_on_the_guest": 37}, "lowest_empty_orbital": {"eV": 0.75, "percent_on_the_guest": 51}}, "+1": {"nearest_atoms_Å": {"Si": [2.17, 2.18, 2.18]}, "guest_off_its_site_Å": 0.02, "largest_move_of_a_host_atom_Å": 0.45, "the_cell's_moment_μB": 0, "highest_filled_orbital": {"eV": 0.35, "percent_on_the_guest": 46}, "lowest_empty_orbital": {"eV": 4.97, "percent_on_the_guest": 1}}, "-1": {"nearest_atoms_Å": {"Si": [2.15, 2.17], "N": [2.7]}, "guest_off_its_site_Å": 0.31, "largest_move_of_a_host_atom_Å": 1.65, "the_cell's_moment_μB": 0, "highest_filled_orbital": {"eV": 2.15, "percent_on_the_guest": 0}, "lowest_empty_orbital": {"eV": 5.21, "percent_on_the_guest": 1}}}}, "HSE06": {"moments_and_shares": "Hirshfeld's and Voronoi's, in our DFT code", "nearest_atoms_of_the_replaced_atom_Å": {"Si": [1.73, 1.73, 1.73]}, "by_charge": {"+2": {"nearest_atoms_Å": {"Si": [2.25, 2.25, 2.26], "N": [2.7, 2.75]}, "guest_off_its_site_Å": 0.01, "largest_move_of_a_host_atom_Å": 0.53, "the_cell's_moment_μB": 1, "moment_on_the_guest_μB": 0.48, "highest_filled_orbital": {"eV": -0.08, "percent_on_the_guest": 36}, "lowest_empty_orbital": {"eV": 1.68, "percent_on_the_guest": 46}}, "+1": {"nearest_atoms_Å": {"Si": [2.18, 2.18, 2.18]}, "guest_off_its_site_Å": 0.02, "largest_move_of_a_host_atom_Å": 0.46, "the_cell's_moment_μB": 0, "highest_filled_orbital": {"eV": 0.48, "percent_on_the_guest": 42}, "lowest_empty_orbital": {"eV": 5.81, "percent_on_the_guest": 1}}, "-1": {"nearest_atoms_Å": {"Si": [2.14, 2.15], "N": [2.68]}, "guest_off_its_site_Å": 0.31, "largest_move_of_a_host_atom_Å": 1.66, "the_cell's_moment_μB": 0, "highest_filled_orbital": {"eV": 2.28, "percent_on_the_guest": 0}, "lowest_empty_orbital": {"eV": 6.0, "percent_on_the_guest": 2}}}}, "DD-RSH-CAM": {"moments_and_shares": "Hirshfeld's and Voronoi's, in our DFT code", "nearest_atoms_of_the_replaced_atom_Å": {"Si": [1.73, 1.73, 1.73]}, "by_charge": {"+3": {"nearest_atoms_Å": {"N": [1.93], "Si": [2.34, 2.34, 2.35]}, "guest_off_its_site_Å": 0.47, "largest_move_of_a_host_atom_Å": 0.57, "the_cell's_moment_μB": 0, "highest_filled_orbital": {"eV": -0.45, "percent_on_the_guest": 0}, "lowest_empty_orbital": {"eV": 4.25, "percent_on_the_guest": 41}}, "+2": {"nearest_atoms_Å": {"Si": [2.25, 2.25, 2.26], "N": [2.69, 2.75]}, "guest_off_its_site_Å": 0.01, "largest_move_of_a_host_atom_Å": 0.53, "the_cell's_moment_μB": 1, "moment_on_the_guest_μB": 0.5, "highest_filled_orbital": {"eV": -0.08, "percent_on_the_guest": 37}, "lowest_empty_orbital": {"eV": 2.79, "percent_on_the_guest": 48}}, "+1": {"nearest_atoms_Å": {"Si": [2.18, 2.19, 2.19]}, "guest_off_its_site_Å": 0.02, "largest_move_of_a_host_atom_Å": 0.46, "the_cell's_moment_μB": 0, "highest_filled_orbital": {"eV": 0.59, "percent_on_the_guest": 44}, "lowest_empty_orbital": {"eV": 6.91, "percent_on_the_guest": 1}}, "-1": {"nearest_atoms_Å": {"Si": [2.14, 2.15], "N": [2.71]}, "guest_off_its_site_Å": 0.29, "largest_move_of_a_host_atom_Å": 1.63, "the_cell's_moment_μB": 0, "highest_filled_orbital": {"eV": 2.61, "percent_on_the_guest": 0}, "lowest_empty_orbital": {"eV": 7.11, "percent_on_the_guest": 3}}}}}, "structure": {"host": {"relaxed_in": "r²SCAN", "relaxed_by": "our DFT code", "cell": {"a": 7.606, "c": 2.906}, "sites": [["Si", "6h", 0.1754, 0.406, 0.25], ["N", "2c", "1/3", "2/3", 0.25], ["N", "6h", 0.3303, 0.2991, 0.25]], "starting_structure": "a measured one from the Crystallography Open Database"}, "defect_in_r²SCAN": {"supercell_vectors_Å": [[3.803, -6.587, 5.812], [-7.606, 0.0, 5.812], [-3.803, -6.587, -5.812]], "the_16_nearest_atoms_from_the_guest_by_charge_Å": {"+2": [["Si", -0.23, -2.22, 0.0], ["Si", 2.04, 0.93, 0.0], ["Si", -1.83, 1.31, 0.0], ["N", -0.01, 0.01, -2.73], ["N", -0.01, 0.01, 2.76], ["N", 1.41, -2.57, 0.0], ["N", 1.52, 2.53, 0.0], ["N", -2.95, 0.06, 0.0], ["N", 2.57, 0.32, 1.48], ["N", 2.57, 0.32, -1.48], ["N", -1.02, -2.38, 1.48], ["N", -1.03, -2.38, -1.48], ["N", -1.57, 2.08, 1.48], ["N", -1.57, 2.08, -1.48], ["Si", -0.2, -1.75, -2.87], ["Si", 1.61, 0.71, -2.88]], "+1": [["Si", -1.76, 1.27, -0.02], ["Si", 1.99, 0.88, -0.02], ["Si", -0.22, -2.17, -0.02], ["N", 0.0, 0.0, 2.89], ["N", 0.0, 0.0, -2.89], ["N", -2.92, 0.05, -0.02], ["N", 1.52, 2.5, -0.03], ["N", 1.42, -2.57, -0.02], ["N", -1.56, 2.07, 1.47], ["N", 2.58, 0.31, 1.47], ["N", -1.01, -2.39, 1.47], ["N", -1.55, 2.07, -1.51], ["N", -1.01, -2.39, -1.51], ["N", 2.58, 0.31, -1.51], ["Si", -1.38, 1.05, 2.87], ["Si", 1.6, 0.67, 2.87]], "-1": [["Si", 2.06, 0.59, -0.01], ["Si", 0.02, -2.17, -0.01], ["N", -2.68, -0.25, -0.01], ["N", -1.47, 1.9, 1.46], ["N", -1.47, 1.91, -1.49], ["N", 1.8, 2.29, -0.02], ["N", 0.2, -0.18, -2.9], ["N", 0.2, -0.18, 2.91], ["Si", -2.62, 1.58, -0.01], ["N", -0.77, -2.57, 1.47], ["N", -0.78, -2.56, -1.49], ["N", 2.77, 0.08, 1.47], ["N", 2.76, 0.07, -1.5], ["Si", -1.21, 0.87, 2.81], ["N", 1.64, -2.72, -0.01], ["Si", -1.22, 0.86, -2.82]]}}}, "notes": {"on all the methods": ["Charges from +3 to −1 were calculated, in a supercell of 84 atoms whose images lie 9.6 Å apart. There, at one mean-value k-point, away from Γ, VASP relaxed 103 defect structures with PBEsol, and then, with r²SCAN, the best at each charge that the defect held. A relaxation stops, often at its first step in the second functional, once it is predicted to gain under 4 meV more in the first or 8 meV in the second (16 after its first step), and that gain is counted. One that runs out of steps may have up to 50 meV left. The size correction (after Kumagai and Oba) uses a static permittivity of 7.7 to 7.8 by axis. Of the structures in PBEsol, 44 began from random distortions on the reported site, at charges of +3, +2, +1, 0 and −1. Where PBEsol left other forms near the best there, the lowest few were relaxed in r²SCAN too. Last, seven in PBEsol began from the best structure of a nearby charge. That stage found no clearly lower state that is counted. Each of two sites of N had its own search through the charges. The numbers here are for the site N1, on which the defect costs least in r²SCAN, to within 0.05 eV, at a charge of −1.", "The levels on the other site are only for information, and are from r²SCAN's energies in the first supercell, counted from HSE06's valence-band top. On N2 it costs 0.12 eV less in mid-gap, and has (+1/−1) at 4.09 eV; (−1/−2) at 4.27 eV; (−2/−3) at 4.55 eV; (−3/−4) at 5.70 eV.", "Only the nearest neighbours are listed, so longer bonds may be left out.", "An element's sites are numbered in the order in which the structure lists them.", "Every value leaves out spin–orbit coupling, which in r²SCAN hardly changes the host's gap.", "The host was relaxed with its symmetry kept. On a coarser k-mesh that both codes took, VASP's gap with the supercell's PAW files differs from our DFT code's in HSE06 by −0.003 eV (−0.1%), and in DD-RSH-CAM by +0.005 eV (+0.1%).", "DD-RSH-CAM's share of exact exchange comes from the electronic permittivity in r²SCAN, and wasn't made self-consistent. Fitted to the screening in the random-phase approximation on r²SCAN's bands, its inverse range is 1.46 Å⁻¹.", "The search can still miss a lower structure. In 91 settled defects of a random sample, twelve further random starting structures at each charge that they held lowered the least energy at some Fermi level by over 0.1 eV in 11, in r²SCAN's first supercell. The median of those falls was 0.4 eV (17% of the gap), and the largest 1.9 eV. Counting unstable charges too, 27 of 424 states fell by over 0.1 eV. This record's values include no such further random structures.", "To scale any error here, 0.1 eV is 1.7% of this crystal's gap in HSE06. The tests and other runs of ours that the methods' notes cite mostly used earlier builds of the programs."], "on r²SCAN": ["Aligned by the mean electrostatic potential, HSE06's valence-band top lies 0.69 eV below r²SCAN's, and its conduction-band bottom 0.10 eV above r²SCAN's, whose gap is 4.98 eV with the supercell's settings. Unless it is said below, a deep level stays put while those edges move, so its depth changes by that edge's shift.", "With r²SCAN, VASP also relaxed the states that are stable or nearly so in a larger supercell, of 168 atoms whose images lie 13.2 Å apart, and corrected them likewise. That changed their energies by +0.21 eV at +3, +0.09 eV at +2, +0.03 eV at +1, +0.04 eV at 0 and +0.06 eV at −1. The results include those changes, while the structures and the relaxation that follows a capture are the first cell's. Any other charge takes the change of the nearest one that was repeated. Counting from the valence-band top, the first cell alone gave (+2/+1) at 0.60 eV; (+1/−1) at 3.78 eV.", "The level (+1/−1) takes more than one electron at once, but there the charge 0 lies 0.09 eV higher, so near that a negative U isn't shown.", "At a charge of +1, it has 3 Si at 2.17 Å, where N had 3 Si at 1.73 Å. At a charge of +2, with one unpaired electron and 67% of the atoms' spin on one Se and one N, it has 3 Si at 2.24 Å and 1 N at 2.73 Å, where N had 3 Si at 1.73 Å and 1 N at 2.91 Å. At a charge of −1, it has 2 Si at 2.16 Å, where N had 3 Si at 1.73 Å (of which 1 Si is now 3.06 Å away), and lies 0.3 Å off the site, and one Si atom has moved 1.6 Å away from the defect's site.", "At a charge of −1 the defect can capture a hole from the valence-band top, which frees 3.70 eV. The atoms then move, by 2.0 amu^½ Å in mass-weighted distance, and give 1.12 eV to phonons, so the emission peaks at 2.58 eV. Of that relaxation, 0.19 eV is the correction for the cell's size, mostly for the ions' polarisation beyond it. The motion and its forces are only those within the cell. By the forces that set off that motion, the phonons' mean energy is 72 meV, and so the Huang–Rhys factor is 15. That makes the band 0.67 eV wide at half its height in the cold, and 0.71 eV at 300 K. The two states' parabolas cross 1.5 eV up, which is the classical barrier to capture without light. Any error in HSE06's gap passes into these energies. This capture is at the level (0/−1), 3.70 eV above the valence-band top and 2.07 eV below the conduction-band bottom. That isn't among the levels above, since the state at a charge of 0 misses being stable by 0.09 eV where it comes nearest. In that state, with one unpaired electron and 54% of the atoms' spin on one Si, it has 2 Si at 2.16 Å, where N had 3 Si at 1.73 Å (of which 1 Si is now 2.78 Å away), and one Si atom has moved 1.3 Å away from the defect's site. Stiff modes rule the phonons' mean energy, so the Huang–Rhys factor is a lower bound. The hole is taken from its band's edge, though by this method it first traps itself in this crystal, by 0.16 eV, which would lower the zero-phonon line by as much. In our tests of an earlier version of this method in GaN, emission peaks were 0.15 to 0.9 eV too low, or 4 to 26% of its gap.", "N₂ is taken as no richer than at 1000 K and 1 bar, and all else is at 0 K.", "The supercell's shape and volume were held, and the strain around this Se reaches its images, so the formation energies may be too high or too low.", "At a charge of +3, where it isn't stable, the last carriers may be the band's own, which only so small a cell holds near the defect. The size correction reaches 2.6 eV in the first supercell, so the energy at a charge of +3 is less sure. The level (+2/+1) lies inside r²SCAN's own valence band, and would leave the gap if it moved with that edge to HSE06's. HSE06 often makes so wide a gap too narrow, by a few tenths of an eV or, in the widest, by over 2 eV, so levels may lie further from one edge or both than is given, and one just inside the true gap may be missed. The edges' error also passes into the formation energies of charged states, and of those with a shallow or localised carrier.", "The chemical potentials rest on energies at 0 K in r²SCAN, by our DFT code, of the elements, the host and any competing phases, each relaxed within its symmetry and searched for lower magnetic states in small cells. Those phases were picked from lists of known and predicted crystals by earlier calculations and learned potentials' estimates, so one may have been missed. Unmeasured cells that seem to be only the host with a little of the guest weren't counted."], "on HSE06": ["Our DFT code then relaxed the perfect cell and five of the defect's structures in HSE06, on the same lattice. The perfect cell's atoms hardly moved. The valence-band top and the gap of 5.77 eV are HSE06's by our DFT code for the crystal's own cell, whose atoms were relaxed likewise, but on a k-mesh and with its symmetry kept. That hardly changed the gap.", "At each structure's end our DFT code searched for a lower electronic state, with the net spin free. The atoms were held in that search, so it can miss a state that is lower only once they have moved. For the states that count it found none more than 0.03 eV lower.", "With r²SCAN, VASP also relaxed the states that are stable or nearly so in a larger supercell, of 168 atoms whose images lie 13.2 Å apart, and corrected them likewise. That changed their energies by +0.21 eV at +3, +0.09 eV at +2, +0.03 eV at +1, +0.04 eV at 0 and +0.06 eV at −1. HSE06 wasn't run in that cell, and its energies at those charges are given the same changes. Any other charge takes the change of the nearest one that was repeated.", "As the Fermi level rises through the gap, the defect's charge goes from +2 to +1, then −1. (+2/+1) lies 0.34 eV above the valence-band top and 5.43 eV below the conduction-band bottom. (+1/−1) lies 3.73 eV above the valence-band top and 2.04 eV below the conduction-band bottom. It takes more than one electron at once (negative U), and there the charge 0 lies 0.18 eV higher.", "Counting from the valence-band top, the study from r²SCAN's energies, in the same gap, has (+2/+1) at 0.53 eV; (+1/−1) at 3.79 eV.", "At a charge of +1, it has 3 Si at 2.18 Å, where N had 3 Si at 1.73 Å. At a charge of +2, with one unpaired electron and 48% of the atoms' spin on one Se, it has 3 Si at 2.25 Å and 1 N at 2.70 Å, where N had 3 Si at 1.73 Å. At a charge of −1, it has 2 Si at 2.14 Å, where N had 3 Si at 1.73 Å (of which 1 Si is now 3.07 Å away), and lies 0.3 Å off the site, and one Si atom has moved 1.7 Å away from the defect's site.", "The defect's own relaxation in HSE06 gained 0.03 eV at +3, 0.01 eV at +2, 0.01 eV at +1, 0.00 eV at 0 and 0.00 eV at −1.", "The following capture's numbers are only for information, and aren't settled, since one of its two states isn't counted as stable. At a charge of −1 the defect can capture a hole from the valence-band top, which frees 3.55 eV. The atoms then move, by 2.1 amu^½ Å in mass-weighted distance, and give 1.20 eV to phonons, so the emission peaks at 2.35 eV. Of that relaxation, 0.19 eV is the correction for the cell's size, mostly for the ions' polarisation beyond it. The motion and its forces are only those within the cell. By the forces that set off that motion, the phonons' mean energy is 73 meV, and so the Huang–Rhys factor is 17. That makes the band 0.70 eV wide at half its height in the cold, and 0.74 eV at 300 K. The two states' parabolas cross 1.1 eV up, which is the classical barrier to capture without light. Any error in HSE06's gap passes into these energies. This capture is at the level (0/−1), 3.55 eV above the valence-band top and 2.22 eV below the conduction-band bottom. That isn't among the levels above, since the state at a charge of 0 misses being stable by 0.18 eV where it comes nearest. In that state, with one unpaired electron and 53% of the atoms' spin on one Si, it has 2 Si at 2.15 Å, where N had 3 Si at 1.73 Å (of which 1 Si is now 2.76 Å away), and lies 0.3 Å off the site, and one Si atom has moved 1.3 Å away from the defect's site.", "HSE06 often makes so wide a gap too narrow, by a few tenths of an eV or, in the widest, by over 2 eV, so levels may lie further from one edge or both than is given, and one just inside the true gap may be missed."], "on DD-RSH-CAM": ["Our DFT code then relaxed the perfect cell and five of the defect's structures in DD-RSH-CAM, on the same lattice. The perfect cell's atoms moved by up to 0.01 Å, which gained 0.00 eV, and the defect's structures were given the same moves beforehand. The valence-band top and the gap of 6.87 eV are DD-RSH-CAM's by our DFT code for the crystal's own cell, whose atoms were relaxed likewise, but on a k-mesh and with its symmetry kept. That hardly changed the gap. DD-RSH-CAM's share of exact exchange falls from 100% at short range to 25% at long range, which is the inverse of the crystal's electronic permittivity, and is half way between at 0.3 Å.", "At each structure's end our DFT code searched for a lower electronic state, with the net spin free. The atoms were held in that search, so it can miss a state that is lower only once they have moved. For the states that count it found none more than 0.03 eV lower.", "With r²SCAN, VASP also relaxed the states that are stable or nearly so in a larger supercell, of 168 atoms whose images lie 13.2 Å apart, and corrected them likewise. That changed their energies by +0.21 eV at +3, +0.09 eV at +2, +0.03 eV at +1, +0.04 eV at 0 and +0.06 eV at −1. DD-RSH-CAM wasn't run in that cell, and its energies at those charges are given the same changes. Any other charge takes the change of the nearest one that was repeated.", "As the Fermi level rises through the gap, the defect's charge goes from +3 to +2, then +1, then −1. (+3/+2) lies 0.57 eV above the valence-band top and 6.30 eV below the conduction-band bottom. (+2/+1) lies 0.94 eV above the valence-band top and 5.93 eV below the conduction-band bottom. (+1/−1) lies 4.49 eV above the valence-band top and 2.38 eV below the conduction-band bottom. It takes more than one electron at once (negative U), and there the charge 0 lies 0.17 eV higher.", "Counting from the valence-band top, the study from r²SCAN's energies, in HSE06's gap of 5.8 eV, has (+2/+1) at 0.53 eV; (+1/−1) at 3.79 eV. That puts (+2/+1) 5.24 eV and (+1/−1) 1.97 eV below HSE06's conduction-band bottom.", "At a charge of +1, it has 3 Si at 2.19 Å, where N had 3 Si at 1.73 Å. At a charge of +2, with one unpaired electron and 50% of the atoms' spin on one Se, it has 3 Si at 2.26 Å and 1 N at 2.69 Å, where N had 3 Si at 1.73 Å. At a charge of +3, it has 1 N at 1.93 Å and 3 Si at 2.34 Å, where N had 3 Si at 1.73 Å, and lies 0.5 Å off the site. At a charge of −1, it has 2 Si at 2.15 Å, where N had 3 Si at 1.73 Å (of which 1 Si is now 3.06 Å away), and lies 0.3 Å off the site, and one Si atom has moved 1.6 Å away from the defect's site.", "The defect's own relaxation in DD-RSH-CAM gained 0.06 eV at +3, 0.02 eV at +2, 0.01 eV at +1, 0.01 eV at 0 and 0.01 eV at −1.", "The following capture's numbers are only for information, and aren't settled, since one of its two states isn't counted as stable. At a charge of −1 the defect can capture a hole from the valence-band top, which frees 4.32 eV. The atoms then move, by 2.1 amu^½ Å in mass-weighted distance, and give 1.20 eV to phonons, so the emission peaks at 3.12 eV. Of that relaxation, 0.19 eV is the correction for the cell's size, mostly for the ions' polarisation beyond it. The motion and its forces are only those within the cell. By the forces that set off that motion, the phonons' mean energy is 74 meV, and so the Huang–Rhys factor is 16. That makes the band 0.70 eV wide at half its height in the cold, and 0.74 eV at 300 K. The two states' parabolas cross 2.0 eV up, which is the classical barrier to capture without light. Any error in DD-RSH-CAM's gap passes into these energies. This capture is at the level (0/−1), 4.32 eV above the valence-band top and 2.55 eV below the conduction-band bottom. That isn't among the levels above, since the state at a charge of 0 misses being stable by 0.17 eV where it comes nearest. In that state, with one unpaired electron and 52% of the atoms' spin on one Si, it has 2 Si at 2.15 Å, where N had 3 Si at 1.73 Å (of which 1 Si is now 2.76 Å away), and one Si atom has moved 1.3 Å away from the defect's site.", "In the study in r²SCAN, the last hole at a charge of +3 is bound hardly more deeply, if at all, than one that traps itself in the perfect crystal, which gains 0.16 eV with its self-interaction avoided. So it may belong or pass to the host, and that charge may not be stable."]}, "run_times": ["HSE06 single point, with a search for lower states, in our DFT code (84 atoms): 217 s on 8 vCPUs (AMD EPYC).", "HSE06 relaxation, with a search for lower states, in our DFT code, 5 runs (84 atoms): 79 to 387 s each on 8 vCPUs (AMD EPYC, Intel Xeon).", "HSE06 band edges of the host in our DFT code (14 atoms): 9 s on 16 vCPUs (AMD EPYC).", "HSE06 relaxation of the host's own cell in our DFT code (14 atoms): 15 s on 8 vCPUs (AMD EPYC).", "HSE06 band edges of the host in our DFT code (14 atoms): 36 s on 8 vCPUs (Intel Xeon).", "HSE06 relaxation, with a search for lower states, in our DFT code (84 atoms): 15 s on one H200.", "DD-RSH-CAM single point, with a search for lower states, in our DFT code (84 atoms): 264 s on 8 vCPUs (AMD EPYC).", "DD-RSH-CAM relaxation, with a search for lower states, in our DFT code, 5 runs (84 atoms): 142 to 620 s each on 8 vCPUs (AMD EPYC, Intel Xeon).", "DD-RSH-CAM band edges of the host in our DFT code (14 atoms): 12 s on 16 vCPUs (AMD EPYC).", "DD-RSH-CAM relaxation of the host's own cell in our DFT code (14 atoms): 55 s on 8 vCPUs (Intel Xeon).", "DD-RSH-CAM band edges of the host in our DFT code (14 atoms): 49 s on 8 vCPUs (Intel Xeon).", "DD-RSH-CAM relaxation, with a search for lower states, in our DFT code (84 atoms): 30 s on one H200.", "HSE06 single point, with a search for lower states, in our DFT code (84 atoms): 22 s on one H200.", "DD-RSH-CAM single point, with a search for lower states, in our DFT code (84 atoms): 25 s on one H200.", "HSE06 single point of a reference in our DFT code, 2 runs (2 to 3 atoms): 8 to 26 s each on 8 vCPUs (AMD EPYC).", "r²SCAN single point, with a search for lower states, in our DFT code, 4 runs (84 atoms): 31 to 62 s each on 8 vCPUs (AMD EPYC).", "r²SCAN single point of a reference in our DFT code, 2 runs (2 to 3 atoms): 3 to 4 s each on 8 vCPUs (AMD EPYC).", "G₀W₀ of the host in our DFT code (14 atoms): 8 s on 16 vCPUs (AMD EPYC).", "G₀W₀ of a doped supercell in our DFT code, 2 runs (84 atoms): 38 to 51 s each on 16 vCPUs (AMD EPYC)."]}